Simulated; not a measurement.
{"formula": "InTiSe2", "space_group": "P-6m2", "property": "optical response and colour of a metal", "method": {"name": "r²SCAN", "program": "dft", "known_error": "In our tests on 21 metals, its reflectance near 633 nm missed the measured one by 4 percentage points in the median, but by 19 to 28 in copper, TiN and AuAl₂, and in an earlier test by 38 in VN."}, "notes": ["The spectrum is that of independent particles, without local fields or spin–orbit coupling. The free electrons' damping isn't calculated, but taken as 0.1 eV. The transitions between bands are smeared by 0.1 eV, and their lifetimes, which would smooth peaks and dips, are left out.", "These are the figures of the magnetic order that is given, and can change much with that order. The plasma energy and colour can be far off if the moments are false.", "The lowest plasmon is taken as the first energy at which ε₁ rises through zero with an ε₂ under 2, or under 5 if that zero is sharp. The strongest peak of energy loss can lie far higher.", "The remaining notes are on the crystal's structure and ground state.", "Without a U, r²SCAN can turn an insulating sulfide or selenide with moments into a metal, as r²SCAN did GaV₄S₈ in our tests, though most such metals had no gap in HSE06 either.", "r²SCAN can give a metal moments that are too large, or that the real one lacks, and can choose the wrong order."], "caution": "The crystal's structure or ground state is in some doubt; see the notes after the results.", "structure": {"cell": {"a": 3.487, "c": 9.106}, "sites": [["In", "1a", 0, 0, 0], ["Ti", "1d", "1/3", "2/3", 0.5], ["Se", "2g", 0, 0, 0.3262]], "relaxed_in": "r²SCAN", "starting_structure": "a calculated one from the Open Quantum Materials Database"}, "values": {"unscreened_plasma_energy_of_free_electrons_eV": 3.49, "least_unscreened_plasma_energy_over_polarisations_eV": 2.1, "polarisation_of_plasmon_and_onset": "across c", "lowest_plasmon_eV": 7.16, "interband_onset_eV": null, "reflectance_percent": {"450 nm": 26, "550 nm": 46, "633 nm": 44, "650 nm": 42}, "permittivity_at_633_nm": {"ε1": 2.0, "ε2": 12}, "dip_in_reflectance": {"wavelength_nm": 440, "reflectance_percent": 25}, "interband_ε2": {"0.5 eV": 32, "0.75 eV": 32, "1 eV": 13, "1.25 eV": 8.1, "1.5 eV": 12, "2 eV": 11, "3 eV": 6.5, "5 eV": 10}, "colour_CIELAB": {"L*": 72, "a*": -4, "b*": 20, "C*": 21}, "sunlight_absorbed_by_an_opaque_piece_percent": 53, "daylight_through_a_10_nm_film_percent": 42, "width_of_hyperbolic_range_eV": 0.03, "absorption_of_a_small_sphere_in_water_um2_per_um3": {"400 to 700 nm": 20, "700 to 1350 nm": 8.9}, "mean_interband_ε2_from_800_to_2500_nm": 18}, "ground_state": {"method": "r²SCAN", "program": "dft", "energy_above_hull_meV_per_atom": 88, "magnetic_order": "ferromagnetic", "kind_of_order_is_decided_in_this_method": false}, "notes_on_the_results": {"notes": ["A reflectance is a flat surface's at normal incidence, and the colour is that of its mirror reflection in daylight. They and ε are means over polarisations. The film is free-standing, and the sunlight is AM1.5G. The sphere is far smaller than the wavelength, and a value for a range is a mean over photon energy. The dip is the lowest clear local minimum from 390 to 750 nm, and its place is only rough.", "The crystal is so anisotropic that the film is calculated from the whole tensor of ε, and not from its mean. The film's value is the daylight that passes through flat grains which are much wider than the wavelength, averaged over all their orientations, for unpolarised light that falls face on. A single crystal 10 nm thick would pass 39 to 47%, depending on its orientation. A film whose grains are far smaller than its thickness would pass 42%, by Bruggeman's effective medium. We haven't tested either model of the grains against a measured film, and grains of a size between them can give a value outside both.", "The free electrons' plasma energy is 3.49 eV (4.0 across c and 2.1 along c). The plasmon is given for light polarised across c, where the crystal conducts best. That polarisation's ε₁ first rises through zero at 1.70 eV, but with an ε₂ of 11 that is too damped to count as a plasmon. The lowest zero that is sharp, or has little loss, is the plasmon at 7.16 eV. By axis, the lowest plasmons are: 7.16 eV (a zero at 1.70 eV is too damped) across c and none under 8 eV (a zero at 0.42 eV is too damped) along c.", "Up to 8 eV, the mean ε₂ of the transitions between bands has local peaks of 33 at 0.6 eV, 13 at 1.6 eV and 12 at 3.8 eV. For light polarised across c, the ε₂ of the transitions between bands is already over 1 at 0.3 eV, the lowest energy that is looked at, so no onset is given. A clear window, in which it stays under 1 just above the plasmon, is looked for only where the plasmon lies under 5 eV.", "At 633 nm, by axis, ε is −1.6 + 15i across c and 9.1 + 6.0i along c. Depending on the polarisation, it reflects 51% across c and 31% along c, a contrast of 20 points.", "Between 0.5 and 5 eV, a small sphere of it in water absorbs with its most prominent peak at 2.42 eV, where its cross-section for each volume is 30 μm² per μm³ and ε is −1.3 + 5.4i for the polarisation that absorbs most. By 5 eV that cross-section has risen further, to 55. The sphere's plasmon needs ε₁ near −3.5 and a small ε₂.", "From 0.42 eV to 1.69 eV, ε₁ is negative for one polarisation and positive for another, and that is the widest of several such stretches. But to count as hyperbolic it has to be larger in size than ε₂ in both, and no such range is 0.05 eV wide. Within that stretch it comes nearest at 1.09 eV, where ε is −14 + 13i across c and 7.2 + 6.4i along c.", "The remaining notes are on the crystal's structure and ground state.", "The magnetic order is undecided, since the lowest states are too close to rank with confidence."]}, "run_times": {"this_property": ["r²SCAN single point with independent-particle optics (4 atoms, 3,200 k-points, 63 bands, k·p interpolation between the k-points, spin-polarised): 1.7 min on 4 vCPUs (AMD EPYC)."]}}